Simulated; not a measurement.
{"material": "amorphous SiO₂/largely crystalline HfO₂ with an oxide layer of Li, at 10.9×10¹⁴ cations/cm²", "family": "thinner and thicker dipole layers between amorphous silica and largely crystalline hafnia", "design": {"dopant": "Li", "codopant": null, "share": 50, "cations": 12}, "added_cations_1e14_per_cm2": {"Li": 10.88}, "method": "Learned potentials made this structure. NEP89 quenched the two films, and PET-MAD relaxed them, and then, with every mass set to 25 u, melted the middle of the stack at 5000 K, held it at 3200 K for 4.5 ps, cooled it to 1400 K in 9 ps and then to 100 K, and relaxed it. r²SCAN at 500 eV (PAW, Γ point, dipole correction) then relaxed it for up to 12 steps, towards 0.12 eV/Å. Atoms tagged 0 stayed where the potentials put them, and those tagged 2 moved as one body. The undoped stacks' and crystalline oxides' values were calculated beforehand in the DFT code, with the same PAW files. A threshold shift is the vacuum step of a blank, which is the same stack with a layer of HfO₂, less this stack's. The blank's layer has as many cations as this one. What HSE06 adds to the blank is taken from a blank with eight. No cell was tested for whether bonds still join the silica to the hafnia.", "check_against_measurements": "At this dose the method failed its check. With La, Al and Y, mean shifts from the blank were 0.37 V off, where predicting no shift gives 0.29, though the three came out in the measured order. From the stack with no layer, which wasn't the check's zero, they were 0.20 V off. The measured values were interpolated or scaled from other doses, and the other elements and quantities are unchecked at this one. No measured shift was compared for Li.", "limits": "There is no silicon channel, gate metal or fixed charge, and the layer was put at the interface by hand. The potentials have no explicit long-range electrostatics. PET-MAD's energies favour large dipoles more than r²SCAN's do, so it probably exaggerates differences between layers. The slab's free faces can set its gap. The melt's height is fixed by an assumed volume for each oxide, which the added thickness mostly repeats.", "note": "This is one small glass. Its step scatters from glass to glass by 0.6 to 1.2 V, depending on the layer, so only the mean of many is a prediction. A state's shares are as the DFT code divides it among the atoms, and another division would give other shares.", "zero_of_the_shifts": "The blank only adds HfO₂ to HfO₂, which should shift nothing, yet its vacuum step lies 0.41 ± 0.05 V from that of the stack with no layer, for an unknown cause. So the zero of these shifts is unsure by about that much, and those from the blank were mostly more negative than the measured ones.", "threshold_shift_of_all_cells_V": {"mean": -1.073, "standard_error": 0.085, "cells": 125, "mean_from_the_stack_with_no_layer": -0.671}, "r2SCAN": {"vacuum_step_hafnia_less_silica_eV": -0.913, "slab_gap_eV": 4.295, "highest_filled_state_shares": {"O": 0.96, "Si": 0.0, "Hf": 0.04, "Li": 0.0}, "lowest_empty_state_shares": {"O": 0.37, "Si": 0.01, "Hf": 0.59, "Li": 0.03}, "threshold_shift_V": -1.026, "largest_force_left_eV_per_angstrom": 0.158, "dopants": {"Li": {"effective_coordination_number": 3.38, "oxygen_bond_angstrom": 1.996, "share_of_its_oxygens_on_Si": 0.59, "share_of_its_oxygens_on_Hf": 0.71}}, "Si_O_Si_bridges": 39, "oxygens_on_one_Si": 19, "O_O_bonds": 0}, "structure_from_the_learned_potentials": {"cell_angstrom": [10.5, 10.5, 28.0], "elements": "O O Si O O O O Si O O O Si O O O Si O Si Si O O O O O O O Si O Si Si O O O Si O O Si O Si O Si O O O O Si O O Si O Si O O O O Si O O Si O O Si Si O O Si Si O Si Si O O O Hf O Hf O Hf Hf Hf Hf Hf O O O O O Hf O O O O O O O Hf O Hf O Hf O Hf O O Hf O Hf O Hf O O O Hf O O O O Hf O O O O O Hf O Hf Hf O O O Hf O Hf O O O O Hf O Hf O O O O Li O Li O O Li Li Li O Li Li Li Li Li Li O Li O", "tags": "011101100111100111110100110110010101000001100110000011000111101100001101111222121222221211121211222122211122121111222122121211211211111122222121111111111111111111", "positions_angstrom": [[8.967, 6.445, 8.281], [1.628, 3.645, 16.537], [1.28, 3.078, 12.077], [4.991, 6.852, 9.806], [9.405, 0.626, 8.167], [7.768, 1.09, 12.972], [9.3, 4.982, 10.42], [9.169, 3.607, 6.412], [5.308, 5.463, 5.453], [4.626, 2.342, 15.322], [5.503, 7.794, 12.175], [4.776, 6.514, 11.408], [3.318, 6.202, 11.879], [7.286, 8.563, 8.044], [1.901, 3.538, 7.694], [7.458, 1.265, 11.437], [8.582, 0.457, 10.575], [2.015, 4.314, 9.119], [9.747, 10.451, 9.562], [2.793, 9.378, 9.704], [4.008, 9.13, 7.534], [3.595, 4.747, 9.277], [6.119, 5.39, 7.886], [0.86, 5.498, 8.954], [3.225, 0.773, 11.293], [2.044, 1.448, 15.1], [3.455, 10.267, 8.529], [0.06, 4.051, 12.509], [2.028, 10.248, 10.848], [6.698, 5.622, 6.334], [3.082, 10.198, 5.372], [1.703, 3.46, 10.498], [2.336, 0.606, 7.705], [10.014, 6.624, 17.164], [7.866, 4.524, 5.987], [9.346, 6.81, 15.651], [9.377, 0.523, 6.54], [7.292, 7.122, 5.978], [1.704, 3.716, 6.091], [3.676, 7.601, 5.238], [1.979, 0.696, 6.11], [0.708, 0.357, 10.093], [7.794, 7.689, 10.439], [3.804, 6.419, 7.418], [4.608, 0.813, 9.052], [6.807, 4.044, 12.213], [6.02, 0.508, 11.114], [8.884, 2.026, 6.088], [8.414, 7.812, 8.955], [9.402, 3.874, 7.997], [4.685, 5.792, 8.609], [0.396, 0.261, 5.962], [2.536, 3.55, 13.032], [1.423, 8.569, 14.578], [2.661, 4.949, 5.528], [9.754, 5.168, 8.902], [0.123, 4.007, 5.73], [10.164, 6.709, 12.366], [6.143, 2.949, 15.147], [7.413, 2.894, 11.222], [8.101, 5.022, 12.65], [7.172, 8.71, 6.411], [9.607, 5.248, 11.999], [4.778, 2.85, 11.0], [8.358, 9.813, 6.042], [4.127, 9.036, 5.917], [3.829, 6.07, 5.835], [2.122, 2.226, 5.534], [2.854, 8.586, 15.29], [4.638, 1.347, 10.636], [5.762, 9.239, 5.745], [9.691, 8.838, 9.289], [10.159, 0.832, 15.18], [8.285, 0.321, 14.666], [5.834, 5.253, 11.651], [3.843, 9.286, 21.227], [0.342, 5.405, 22.707], [2.09, 1.45, 22.331], [5.388, 8.36, 14.096], [7.339, 4.043, 21.237], [7.667, 7.989, 16.25], [2.092, 6.702, 22.335], [9.081, 5.453, 20.756], [7.343, 7.85, 22.762], [9.079, 0.202, 20.744], [0.341, 7.848, 22.758], [4.187, 6.493, 18.065], [0.341, 4.039, 21.233], [6.755, 6.655, 17.688], [7.158, 1.779, 15.518], [2.64, 9.173, 16.772], [5.594, 8.172, 20.946], [8.35, 9.871, 16.6], [2.09, 5.452, 20.752], [3.675, 3.92, 19.056], [2.48, 5.048, 17.892], [7.338, 2.597, 22.76], [7.34, 9.288, 21.228], [9.088, 2.926, 20.944], [0.482, 1.952, 16.594], [9.09, 8.172, 20.943], [0.34, 9.287, 21.229], [7.335, 0.155, 22.702], [0.555, 3.849, 19.072], [9.152, 3.486, 18.447], [9.228, 7.897, 17.87], [9.087, 1.452, 22.33], [5.589, 2.926, 20.946], [2.176, 9.942, 18.516], [5.592, 5.454, 20.754], [3.973, 9.334, 19.14], [5.65, 8.663, 16.665], [0.861, 10.448, 13.694], [1.947, 1.234, 17.906], [3.842, 0.152, 22.7], [2.092, 2.923, 20.941], [0.341, 2.596, 22.753], [9.028, 9.964, 18.498], [5.588, 0.203, 20.742], [3.841, 7.847, 22.758], [7.253, 3.651, 19.128], [2.091, 8.173, 20.943], [0.372, 9.395, 19.1], [5.592, 6.701, 22.34], [1.563, 9.317, 12.061], [5.223, 6.004, 16.291], [5.589, 1.448, 22.33], [9.462, 3.259, 16.503], [3.848, 7.272, 15.125], [0.333, 0.155, 22.7], [5.468, 8.115, 18.527], [9.634, 9.567, 13.447], [2.897, 3.257, 14.968], [6.452, 6.791, 14.892], [9.626, 1.36, 18.172], [1.092, 6.489, 17.388], [7.338, 5.406, 22.718], [9.09, 6.703, 22.339], [3.838, 2.595, 22.76], [3.841, 4.039, 21.234], [2.088, 0.2, 20.748], [3.626, 4.824, 16.143], [3.841, 5.405, 22.709], [7.207, 9.213, 19.104], [6.244, 8.823, 10.421], [6.194, 3.478, 13.594], [2.116, 2.592, 19.152], [0.876, 1.566, 12.448], [3.844, 9.642, 14.454], [8.41, 4.76, 15.913], [1.735, 7.265, 12.135], [3.678, 4.173, 11.534], [6.34, 4.28, 16.086], [10.248, 7.659, 14.105], [5.977, 2.116, 19.314], [5.562, 4.816, 18.952], [9.472, 8.416, 11.723], [8.451, 6.548, 19.165], [3.794, 0.644, 15.561], [7.136, 9.153, 14.477], [7.314, 6.708, 11.895], [9.164, 5.412, 17.82]]}, "structure_after_r2SCAN": {"cell_angstrom": [10.5, 10.5, 28.0], "elements": "O O Si O O O O Si O O O Si O O O Si O Si Si O O O O O O O Si O Si Si O O O Si O O Si O Si O Si O O O O Si O O Si O Si O O O O Si O O Si O O Si Si O O Si Si O Si Si O O O Hf O Hf O Hf Hf Hf Hf Hf O O O O O Hf O O O O O O O Hf O Hf O Hf O Hf O O Hf O Hf O Hf O O O Hf O O O O Hf O O O O O Hf O Hf Hf O O O Hf O Hf O O O O Hf O Hf O O O O Li O Li O O Li Li Li O Li Li Li Li Li Li O Li O", "tags": "011101100111100111110100110110010101000001100110000011000111101100001101111222121222221211121211222122211122121111222122121211211211111122222121111111111111111111", "positions_angstrom": [[8.967, 6.445, 8.281], [1.504, 3.164, 16.567], [1.152, 2.899, 12.039], [4.938, 6.828, 9.829], [9.405, 0.626, 8.167], [7.8, 0.82, 12.963], [9.239, 4.87, 10.366], [9.169, 3.607, 6.412], [5.308, 5.463, 5.453], [4.451, 1.968, 15.178], [5.374, 7.589, 12.214], [4.605, 6.38, 11.395], [3.122, 6.089, 11.802], [7.286, 8.563, 8.044], [1.901, 3.538, 7.694], [7.503, 1.018, 11.431], [8.61, 0.224, 10.565], [1.999, 4.296, 9.129], [9.784, 10.366, 9.517], [2.854, 9.397, 9.736], [4.008, 9.13, 7.534], [3.603, 4.7, 9.265], [6.119, 5.39, 7.886], [0.86, 5.498, 8.954], [3.248, 0.821, 11.289], [1.901, 1.039, 15.054], [3.455, 10.267, 8.529], [-0.159, 3.751, 12.438], [2.048, 10.252, 10.869], [6.698, 5.622, 6.334], [3.082, 10.198, 5.372], [1.689, 3.39, 10.494], [2.336, 0.606, 7.705], [9.864, 6.091, 17.186], [7.866, 4.524, 5.987], [9.235, 6.296, 15.659], [9.377, 0.523, 6.54], [7.292, 7.122, 5.978], [1.704, 3.716, 6.091], [3.676, 7.601, 5.238], [1.979, 0.696, 6.11], [0.739, 0.291, 10.046], [7.777, 7.642, 10.43], [3.804, 6.419, 7.418], [4.608, 0.813, 9.052], [6.443, 3.644, 11.981], [6.017, 0.307, 11.112], [8.884, 2.026, 6.088], [8.414, 7.812, 8.955], [9.402, 3.874, 7.997], [4.685, 5.792, 8.609], [0.396, 0.261, 5.962], [2.372, 3.386, 13.033], [1.328, 8.181, 14.412], [2.661, 4.949, 5.528], [9.754, 5.168, 8.902], [0.123, 4.007, 5.73], [9.905, 6.409, 12.438], [5.984, 2.54, 15.004], [7.421, 2.605, 11.109], [7.806, 4.695, 12.443], [7.172, 8.71, 6.411], [9.357, 4.964, 11.984], [4.987, 2.749, 11.141], [8.358, 9.813, 6.042], [4.127, 9.036, 5.917], [3.829, 6.07, 5.835], [2.122, 2.226, 5.534], [2.695, 8.151, 15.254], [4.714, 1.241, 10.657], [5.762, 9.239, 5.745], [9.734, 8.771, 9.196], [10.046, 0.373, 15.225], [8.177, -0.079, 14.657], [5.577, 5.054, 11.582], [3.664, 8.621, 21.232], [0.163, 4.74, 22.712], [1.912, 0.785, 22.335], [5.284, 8.009, 14.174], [7.16, 3.377, 21.242], [7.571, 7.516, 16.225], [1.913, 6.037, 22.34], [8.903, 4.788, 20.76], [7.165, 7.185, 22.766], [8.9, -0.463, 20.748], [0.162, 7.183, 22.762], [4.085, 5.931, 18.062], [0.162, 3.374, 21.237], [6.608, 6.187, 17.61], [6.945, 1.334, 15.423], [2.359, 8.596, 16.76], [5.415, 7.507, 20.951], [8.235, 9.401, 16.6], [1.911, 4.786, 20.756], [3.529, 3.318, 19.028], [2.395, 4.553, 17.88], [7.16, 1.932, 22.764], [7.162, 8.623, 21.232], [8.909, 2.261, 20.948], [0.358, 1.477, 16.645], [8.911, 7.507, 20.948], [0.161, 8.622, 21.233], [7.157, -0.51, 22.706], [0.355, 3.218, 19.095], [8.962, 2.943, 18.459], [9.076, 7.378, 17.863], [8.908, 0.786, 22.334], [5.41, 2.26, 20.95], [1.992, 9.38, 18.525], [5.414, 4.789, 20.758], [3.762, 8.699, 19.135], [5.519, 8.24, 16.635], [0.768, 10.163, 13.658], [1.813, 0.681, 17.918], [3.664, -0.513, 22.705], [1.914, 2.258, 20.945], [0.162, 1.93, 22.757], [8.874, 9.443, 18.518], [5.409, -0.462, 20.746], [3.663, 7.182, 22.762], [7.049, 3.095, 19.12], [1.912, 7.508, 20.948], [0.2, 8.822, 19.107], [5.414, 6.036, 22.344], [1.643, 9.237, 12.032], [5.093, 5.54, 16.23], [5.41, 0.783, 22.335], [9.311, 2.741, 16.516], [3.708, 6.852, 15.096], [0.154, -0.51, 22.704], [5.336, 7.635, 18.478], [9.553, 9.269, 13.369], [2.712, 2.873, 14.931], [6.316, 6.391, 14.874], [9.477, 0.835, 18.198], [0.938, 5.933, 17.442], [7.159, 4.74, 22.722], [8.911, 6.038, 22.344], [3.659, 1.93, 22.764], [3.662, 3.374, 21.239], [1.909, -0.465, 20.752], [3.469, 4.388, 16.092], [3.662, 4.74, 22.714], [7.06, 8.63, 19.102], [6.147, 8.658, 10.534], [6.058, 3.116, 13.487], [1.95, 2.07, 19.135], [0.853, 1.347, 12.399], [3.719, 9.256, 14.537], [8.272, 4.231, 15.908], [1.602, 7.166, 12.218], [3.566, 4.03, 11.554], [6.2, 3.836, 15.991], [10.127, 7.262, 14.114], [5.652, 1.769, 19.165], [5.39, 4.348, 18.945], [9.19, 8.143, 11.802], [8.361, 6.025, 19.233], [3.648, 0.307, 15.5], [7.074, 8.74, 14.454], [7.159, 6.364, 11.664], [9.009, 4.887, 17.85]]}, "run_times": ["melt and quench of 2 cells with the learned potential PET-MAD, 64 runs (162 atoms): 2,382 to 5,534 s each on 4 vCPUs (AMD EPYC, Intel Xeon).", "r²SCAN relaxation, 125 runs (162 atoms): 84 to 815 s each on 16 vCPUs (AMD EPYC, Intel Xeon).", "HSE06 single point, 4 runs (162 atoms): 413 to 590 s each on 16 vCPUs (AMD EPYC)."]}